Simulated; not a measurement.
{"formula": "Ba3BP3O12", "space_group": "Ibca", "property": "refractive index and optical absorption", "method": {"name": "r²SCAN by independent particles, moved to HSE06's gap, without excitons, local fields, phonons or spin–orbit coupling", "program": "dft", "known_error": "In our tests on 54 crystals with direct gaps over 1.2 eV, it missed the refractive index measured below the gap by 3% on average, while Abbe numbers were about a quarter too high, and absorption near the edge was often only half the measured."}, "notes": ["The onsets share the error of HSE06's gap. In our tests on 19 crystals other than halides to which it gave over 6 eV, HSE06 missed the measured gap, mostly an edge of absorption, by 0.65 eV on average, and was usually too narrow.", "The remaining notes are on the crystal's structure and ground state.", "The gap in r²SCAN is typically 20 to 30% too narrow, by our tests."], "structure": {"cell": {"a": 7.094, "b": 14.318, "c": 22.33}, "sites": [["Ba", "8d", 0.25, 0.0676, 0], ["Ba", "16f", 0.1496, 0.1133, 0.3238], ["B", "8e", 0, 0.25, 0.0833], ["P", "8d", 0.25, 0.3226, 0], ["P", "16f", 0.1624, 0.1231, 0.1597], ["O", "16f", -0.0014, 0.1645, 0.1177], ["O", "16f", 0.0516, 0.0752, 0.2095], ["O", "16f", 0.0982, 0.1175, 0.4719], ["O", "16f", 0.1714, 0.2502, 0.5463], ["O", "16f", 0.2078, 0.2002, 0.8185], ["O", "16f", 0.2284, 0.0516, 0.878]], "relaxed_in": "r²SCAN", "starting_structure": "a measured one from the Crystallography Open Database"}, "values": {"refractive_index_at_long_wavelengths": 1.63, "electronic_permittivity": 2.67, "refractive_index_at_589_nm": 1.65, "refractive_index_at_589_nm_by_polarisation": {"along a": 1.65, "along b": 1.66, "along c": 1.63}, "birefringence_at_long_wavelengths": 0.021, "birefringence_at_589_nm": 0.022, "abbe_number": 74, "onset_of_direct_absorption_at_1_per_μm_eV": 7.56, "onset_above_band_gap_eV": 0.68, "onset_of_direct_absorption_at_10_per_μm_eV": 8.29, "direct_absorption_at_589_nm_per_μm": 0, "efficiency_of_an_ideal_solar_cell_0.5_μm_thick_by_direct_absorption_percent": 0.0}, "ground_state": {"method": "r²SCAN", "program": "dft", "energy_above_hull_meV_per_atom": 3, "magnetic_order": "none"}, "notes_on_the_results": {"notes": ["Every transition is moved up by 1.08 eV, which makes the least direct gap 6.89 eV, as in HSE06. That is also its band gap, to within 0.02 eV.", "The transition across r²SCAN's least direct gap, at Γ, is forbidden or nearly so: its Kane energy 2|p|²/m is under 0.01 eV. The first transition at that point whose mean Kane energy is 1 eV or more lies 1.46 eV higher.", "Direct absorption that is under 1 per μm, but can still matter in a thick piece, begins at the least direct gap of 6.89 eV.", "Some polarisation reaches 1 per μm at 7.34 eV, and at 7.83 eV all of them do, a spread of 0.49 eV. By axis, it is first reached at 7.83 eV along a, 7.70 eV along b and 7.34 eV along c. In between, the strongest absorption falls back to 0.99 per μm, at 7.51 eV.", "Up to 14 eV, the mean ε₂, smoothed, has peaks of 2.7 at 9.9 eV and 2.9 at 12.9 eV."]}, "run_times": {"this_property": ["HSE06 single point with band energies (76 atoms, 9 k-points, bands at 5 k-points): 1.7 min on 32 vCPUs (AMD EPYC).", "r²SCAN single point with independent-particle optics, 2 runs (76 atoms, 24 k-points): 71 s (1 k-point for the optics, 220 empty bands) and 33 min (312 empty bands) on 16 vCPUs (AMD EPYC).", "Together these used 10 vCPU-hours."]}}